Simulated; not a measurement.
{"step": "Rh(CH2CHCHCH2)* → Rh* + CH2CHCHCH2*", "face": "Rh(100)", "about": "Part of a network of reactions for the thermal atomic layer deposition of Rh on itself. The slab was cut from the crystal at rev-vdW-DF2's lattice (a = 3.811 Å), and is 7.6 Å thick, with its lowest 60% of atoms held. In rev-vdW-DF2 its surface energy is 14% above that of the lowest face that was tried, (111). In rev-vdW-DF2's tests of this slab with Cl, CO and an adatom, a finer k-mesh than the energies' moved an energy of adsorption by up to 0.01 eV (0.6%), a wider cell (where the site was the same) by 0.007 eV (0.4%), and more held layers by 0.02 eV (1.1%), where the percentages are of those energies' mean size.", "method": "Plane-wave PAW DFT in our DFT code. rev-vdW-DF2 made the structures and vibrations, from starts that learned potentials proposed, and r²SCAN+rVV10, optB88-vdW and RPBE are single points on those structures. optB88-vdW is close kin to rev-vdW-DF2, so their agreement shows little, and RPBE has no dispersion, so it binds large fragments too weakly. A star marks what is adsorbed. Each fragment is alone in its cell on a clean face, where a film that grows is crowded and rough. Energies are electronic, with no zero-point energy unless they say so. The slab is Rh80, with its lowest 48 atoms held, in a cell of 1.16 nm² by 22.5 Å, with a dipole correction. Its k-mesh is 2×2 shifted for structures and 3×3 for energies, which are extrapolated from a Gaussian smearing of 0.2 eV. Each energy had a search for lower electronic states. rev-vdW-DF2's also tested for a magnet, and the other methods have spin only where it found one. Wavenumbers are with the slab held still, so by the reduced mass the stretch of a bond to one of its atoms is too low, by up to about half where that atom is much the lighter. Reactants and products are each at their lowest found, and apart, from runs that aren't among those timed here. Atoms count as bonded within 1.22 times the sum of their covalent radii plus 0.1 Å, and hollows of different stacking aren't told apart.", "search": "The learned potential PET-MAD began 32 scans, and refined the lowest, which it also tried at 24 other places. Another learned potential climbed from 32 copies of the lowest tops. DFT tried 2 of the lowest paths, and a lower one may exist. Moves between sites and conformers are taken to be faster than the step. One calculator jumped between all these structures, which is the likely cause of any warning on its trajectory's energy.", "known_errors": ["Against 15 barriers of small molecules on Ru, Rh, Ir and NiAl, derived from measurements (three are those of functionals that match molecular beams, one of them RPBE), the mean absolute error was 0.41 eV (46% of the mean size) in rev-vdW-DF2, 0.50 (55%) in r²SCAN+rVV10, 0.35 (39%) in optB88-vdW and 0.16 (18%) in RPBE. On average rev-vdW-DF2 put the 7 from the gas 0.56 eV (77%) too low, the 5 splittings on the surface 0.29 eV (31%) too low and the 3 recombinations 0.28 eV (22%) too high. In rev-vdW-DF2, 29 differences between them of over 0.2 eV (0.87 on average) were 58% off, and 86% had the right sign. So rev-vdW-DF2 missed our pass mark (0.2 eV and 25%, with differences under 50% off and 85% right in sign). RPBE met it. Trends between faces are barely tested. No measured case had a halogen, a precursor or a large ligand, or was on Mo or a silicide.", "In all 26 whole reactions that were checked against tabulated enthalpies (of metal halides, carbonyls and RuO₄), all four methods put the way from the gaseous precursor to the film too far uphill, by a mean 1.6 to 1.9 eV a molecule (47% to 57% of the mean size). Their spread doesn't show this error, and how it's shared among the steps is unknown.", "A random 162 steps were searched again on PET-MAD alone, about three times as hard and from another seed. In rev-vdW-DF2 its top was over 0.1 eV lower (about 14% of a typical barrier) in 24, and that much higher in 11. Only 10 of the lower ones were converged saddles that lead to the products, and those were at most 0.5 eV lower.", "As a test of the program alone, VASP made r²SCAN+rVV10 single points on the same structures for 1099 steps of smaller fragments without spin. Its barriers differed from our DFT code's by a mean 0.004 eV (0.6% of their mean size), and by at most 0.03."], "outcome": "The top is a saddle that was converged on DFT's forces, with a negative curvature along its mode. DFT relaxations from its two sides gave the structures before and after it. Those could stop at 0.05 eV/Å, so either may be a shelf and no true minimum.", "top_above_the_reactants_eV": {"rev-vdW-DF2": 0.29, "r²SCAN+rVV10": 0.25, "optB88-vdW": 0.29, "RPBE": 0.46, "range": "0.21 eV, 65% of their mean size (0.04 eV without RPBE)"}, "reaction_energy_eV": {"rev-vdW-DF2": -0.13, "r²SCAN+rVV10": -0.14, "optB88-vdW": -0.15, "RPBE": -0.02, "range": "0.13 eV, 118% of their mean size (0.02 eV without RPBE)", "signs": "too near zero to tell"}, "rates": {"about": "By transition-state theory, at kT/h over the highest in free energy of the top and the two sides, with no tunnelling, diffusion or count of equivalent paths. Where two fragments meet, a constant is per site, and is to be multiplied by both coverages. The adsorbate's atoms vibrate harmonically on a rigid slab, with imaginary modes and those under 50 cm⁻¹ raised to that, which understates the entropy of what is loosely bound.", "°C": [200, 300, 400], "forward": {"rev-vdW-DF2_zero_point_change_to_the_top_eV": -0.01, "rev-vdW-DF2_prefactor_over_the_top_at_300_°C_per_s": "3.3e+12", "log10_rate_constant_per_s": {"rev-vdW-DF2": [9.5, 10.1, 10.4], "r²SCAN+rVV10": [9.9, 10.4, 10.7], "optB88-vdW": [9.6, 10.1, 10.5], "RPBE": [7.7, 8.6, 9.2], "range": [2.2, 1.8, 1.5], "range_without_RPBE": [0.4, 0.3, 0.3]}}, "backward": {"rev-vdW-DF2_zero_point_change_to_the_top_eV": -0.02, "rev-vdW-DF2_prefactor_over_the_top_at_300_°C_per_s": "2.4e+12", "log10_rate_constant_per_s": {"rev-vdW-DF2": [8.1, 8.8, 9.4], "r²SCAN+rVV10": [8.4, 9.1, 9.6], "optB88-vdW": [7.9, 8.7, 9.3], "RPBE": [7.4, 8.3, 8.9], "range": [1.0, 0.8, 0.7], "range_without_RPBE": [0.5, 0.4, 0.3]}}}, "in_rev-vdW-DF2": {"apart": {"Rh(CH2CHCHCH2)*": "Rh to 4 Rh; C to 1 Rh (×2)", "Rh*": "Rh to 4 Rh", "CH2CHCHCH2*": "C to 1 Rh (×4)"}, "along_the_path": {"before": {"eV_against_the_top_on_the_structures_mesh": -0.23, "parting_Rh1–C2_Å": 2.49, "bonded": "Rh to 4 Rh; C to 1 Rh (×4)"}, "top": {"eV_against_the_top_on_the_structures_mesh": 0.0, "parting_Rh1–C2_Å": 3.21, "bonded": "Rh to 4 Rh; C to 2 Rh; C to 1 Rh (×3)"}, "after": {"eV_against_the_top_on_the_structures_mesh": -0.18, "parting_Rh1–C2_Å": 4.29, "bonded": "Rh to 4 Rh; C to 1 Rh (×3); C to 2 Rh"}}, "at_the_top": {"bonds_to_the_slab_Å": {"Rh1–Rh(s)": [2.48, 2.53, 2.53, 2.57], "C2–Rh(s)": [2.35, 2.39], "C5–Rh(s)": [2.12], "C7–Rh(s)": [2.23], "C9–Rh(s)": [2.15]}, "own_bonds_Å": {"C2–C5": 1.45, "C5–C7": 1.46, "C7–C9": 1.42}, "bader_charge_e": -0.21, "bader_charges_e": {"Rh1": -0.04, "C2": -0.16, "C5": -0.07, "C7": -0.07, "C9": -0.1}, "work_function_eV": {"clean": 5.37, "with_it": 4.58}, "d_band_centre_of_the_bonded_atoms_when_clean_eV": -1.69, "largest_move_of_a_slab_atom_Å": 0.16, "wavenumbers_cm-1": "88i 75 107 109 120 176 278 300 332 387 477 539 663 699 783 842 875 877 907 1014 1049 1143 1202 1340 1373 1396 1448 2926 2995 3005 3018 3040 3075", "structure_Å": "Rh1 0.00 0.00 1.68; C2 -2.79 1.55 2.05; H3 -2.04 2.32 2.30; H4 -2.58 0.56 2.48; C5 -4.17 1.97 2.14; H6 -4.89 1.25 2.56; C7 -4.58 3.37 2.17; H8 -5.64 3.53 2.40; C9 -3.70 4.48 2.23; H10 -4.10 5.44 2.57; H11 -2.64 4.35 2.44; Rh(s) -1.43 -1.30 0.05; Rh(s) -1.45 1.44 0.12; Rh(s) 1.32 -1.31 0.03; Rh(s) 1.28 1.44 0.04; Rh(s) -4.15 1.43 0.09; Rh(s) -4.13 4.18 0.15"}}, "run_times": ["a search for a fragment's poses with the learned potential PET-MAD (91 atoms): 659 s on 16 vCPUs (AMD EPYC).", "a search for a step's saddles with the learned potential PET-MAD (91 atoms): 2,663 s on 16 vCPUs (AMD EPYC).", "rev-vdW-DF2 search for a saddle and its ends in our DFT code, with the learned potential PET-MAD choosing the steps (91 atoms): 1,158 s on 16 vCPUs (Intel Xeon).", "rev-vdW-DF2 relaxation of a slab in our DFT code (80 atoms): 67 s on 16 vCPUs (Intel Xeon).", "rev-vdW-DF2 single point on a slab in our DFT code, with a search for lower electronic states, 3 runs (80 to 91 atoms): 26 to 531 s each on 16 vCPUs (AMD EPYC, Intel Xeon).", "r²SCAN+rVV10 single point on a slab in our DFT code, with a search for lower electronic states, 2 runs (80 to 91 atoms): 309 to 362 s each on 16 vCPUs (Intel Xeon).", "optB88-vdW single point on a slab in our DFT code, with a search for lower electronic states, 2 runs (80 to 91 atoms): 58 to 98 s each on 16 vCPUs (AMD EPYC, Intel Xeon).", "RPBE single point on a slab in our DFT code, with a search for lower electronic states, 2 runs (80 to 91 atoms): 41 to 112 s each on 16 vCPUs (Intel Xeon).", "searches for saddles and their ends with a learned potential, and not DFT (91 atoms): 36 s on one shared H100.", "rev-vdW-DF2 force constants of an adsorbate by finite differences in our DFT code, 2 runs (91 atoms): 887 to 1,029 s each on 16 vCPUs (Intel Xeon)."]}